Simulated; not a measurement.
{"formula": "C34H28S2", "space_group": "P-1", "property": "orbital make-up of the electronic states", "method": {"name": "r²SCAN+rVV10, with Löwdin's projections of the states", "program": "our DFT code", "known_error": "In our tests on 61 crystals, our DFT code and VASP agreed within 0.05 eV on a centre and 1 point on a share nine times in ten, but another choice of orbitals often changes a share by 10 to 60% of itself, and typically moves a centre by 0.1 eV, or by 0.3 for an early metal's d and 0.7 for a metal's p."}, "notes": ["Our DFT code projects the states on free atoms' orbitals, made orthogonal by Löwdin's method, and our own script averages over energy, so counts and shares are approximate.", "A shell's centre is the mean energy of the middle 80% of its filled states, over all its element's atoms, and its marks are the means around their 10% and 90% points. Its count includes its share of the bonds, so a formally empty shell has one too.", "Energies are from the valence-band top, and states are counted down to −12 eV, or −17 for C 2p and S 3p. A shell may have gaps between its marks, so its centre is a mean and needn't be a level. Weight in a distant band can pull a mark far out, and the centre too.", "The shares of the highest filled and the lowest empty state are means over any states that are degenerate with them. Those within 0.3 eV can differ, since a flatter band nearby can outweigh that state.", "The rest of the states lies in shells that aren't named, such as most elements' outer s, or in no orbital, as between the atoms."], "caution": "The crystal's structure or ground state is in some doubt; see the notes after the results.", "values": {"filled_shells": {"C 2p": {"electrons_per_atom": 3.1, "centre_eV": -5.85, "lower_mark_eV": null, "upper_mark_eV": -1.8}, "H 1s": {"electrons_per_atom": 0.7, "centre_eV": -5.94, "lower_mark_eV": -9.6, "upper_mark_eV": -3.7}, "S 3p": {"electrons_per_atom": 3.9, "centre_eV": -4.44, "lower_mark_eV": -9.1, "upper_mark_eV": -1.5}}, "shares_within_0.3_eV_of_the_valence_band_top_percent": {"C 2p": 89, "S 3p": 9, "H 1s": 1, "the rest": 1}, "shares_within_0.3_eV_of_the_conduction_band_bottom_percent": {"C 2p": 90, "S 3p": 7, "H 1s": 1, "the rest": 2}, "shares_of_the_highest_filled_state_percent": {"C 2p": 88, "S 3p": 9, "H 1s": 1, "the rest": 2}, "shares_of_the_lowest_empty_state_percent": {"C 2p": 90, "S 3p": 6, "H 1s": 1, "the rest": 2}}, "structure": {"cell": {"a": 7.831, "b": 7.938, "c": 10.762, "alpha": 90.43, "beta": 107.9, "gamma": 105.13}, "sites": [["C", "2i", 0.0007, 0.3503, 0.4243], ["C", "2i", 0.0538, 0.3562, 0.1194], ["C", "2i", 0.0839, 0.6712, 0.48], ["C", "2i", 0.0827, 0.2501, 0.0285], ["C", "2i", 0.0851, 0.5222, 0.4024], ["C", "2i", 0.1431, 0.6484, 0.8917], ["C", "2i", 0.1821, 0.581, 0.3122], ["C", "2i", 0.1826, 0.8252, 0.4342], ["C", "2i", 0.2091, 0.4702, 0.2144], ["C", "2i", 0.2307, 0.0088, 0.4558], ["C", "2i", 0.2424, 0.7673, 0.335], ["C", "2i", 0.2607, 0.2544, 0.0272], ["C", "2i", 0.2899, 0.1392, 0.9292], ["C", "2i", 0.3247, 0.089, 0.3736], ["C", "2i", 0.391, 0.4753, 0.2148], ["C", "2i", 0.4127, 0.3684, 0.1212], ["C", "2i", 0.438, 0.4151, 0.6813], ["H", "2i", -0.004, 0.7614, 0.6329], ["H", "2i", 0.0378, 0.8352, 0.0455], ["H", "2i", 0.1513, 0.5223, 0.857], ["H", "2i", 0.1654, 0.0954, 0.843], ["H", "2i", 0.2016, 0.7473, 0.8346], ["H", "2i", 0.1991, 0.0814, 0.5274], ["H", "2i", 0.2323, 0.6799, 0.9939], ["H", "2i", 0.322, 0.0222, 0.9725], ["H", "2i", 0.313, 0.4469, 0.6869], ["H", "2i", 0.3784, 0.2274, 0.3678], ["H", "2i", 0.4076, 0.2074, 0.8977], ["H", "2i", 0.4185, 0.2749, 0.6902], ["H", "2i", 0.4468, 0.4363, 0.5829], ["H", "2i", 0.4474, 0.6265, 0.8778], ["S", "2i", 0.3548, 0.9421, 0.2691]], "relaxed_in": "r²SCAN+rVV10", "starting_structure": "a measured one from the Crystallography Open Database"}, "ground_state": {"method": "r²SCAN+rVV10", "program": "our DFT code", "energy_above_hull_meV_per_atom": 151, "magnetic_order": "none"}, "notes_on_the_results": {"notes": ["Part of C 2p lies far down, among the s bands, which pull its lower mark down to −11.9 eV, so that isn't given as a value.", "The remaining notes are on the crystal's structure and ground state.", "In our tests on crystals of molecules, so narrow a gap in r²SCAN+rVV10 was typically 25 to 40% narrower than HSE06's, which may itself be too narrow."]}, "run_times": {"this_property": ["Our DFT code, r²SCAN+rVV10 single point with density of states (64 atoms, 48 k-points, 384-point k-mesh for the density of states): 3.7 min on 16 vCPUs (Intel Xeon)."]}}